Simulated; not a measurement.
{"formula": "Ag2SnGeS4", "space_group": "Pmn2_1", "property": "point defect", "of": {"defect": "Ge on Sn's site"}, "method": {"name": "HSE06 supercell at one k-point, with the atoms held where r²SCAN left them after a search in PBEsol, and corrected for its size", "program": "VASP 6.6.1, with our DFT code for the band gap and the permittivities, our DFT code for the step to the valence-band top, and pydefect 0.10.1 for the correction", "known_error": "This sort of defect wasn't checked systematically, but donors' levels deeper than 0.1 eV were 0.3 eV from measured ones on average, and anion vacancies' 0.5 eV. Any check of this hybrid's levels against measurement, here or in the notes, used r²SCAN's step from the supercell's highest filled level to the valence-band top. None was repeated with the hybrid's own step, which is used here. That step is calculated in our DFT code, and is taken to be the same in VASP."}, "notes": ["An electron that might trap itself beside it wasn't sought. Only the nearest neighbours are listed, so longer bonds may be left out.", "The remaining notes are on the crystal's structure and ground state.", "r²SCAN puts Cu's and Ag's filled d levels too high, so such a compound's gap is typically 0.6 to 1.1 eV too narrow, and can close."], "structure": {"cell": {"a": 9.177, "b": 6.549, "c": 6.229}, "sites": [["Ag", "4b", 0.2464, 0.2007, 0], ["Sn", "2a", 0, 0.7357, 0.0324], ["Ge", "2a", 0, 0.3385, 0.4964], ["S", "2a", 0, 0.347, 0.1324], ["S", "2a", 0, 0.663, 0.6123], ["S", "4b", 0.2037, 0.1863, 0.5945]], "relaxed_in": "r²SCAN", "starting_structure": "a calculated one from the Alexandria database"}, "values": {"host_band_gap_eV": 2.19, "stable_charges": [0, -2], "transition_levels": [{"charges": "0/-2", "above_valence_band_eV": 1.87, "below_conduction_band_eV": 0.32}]}, "ground_state": {"method": "r²SCAN", "program": "our DFT code", "energy_above_hull_meV_per_atom": 11, "magnetic_order": "none"}, "notes_on_the_results": {"notes": ["Charges from +2 to −2 were calculated, in a supercell of 64 atoms whose images lie 12.5 Å apart. There, at one mean-value k-point, away from Γ, VASP relaxed a range of defect structures with PBEsol, and then, with r²SCAN, the best at each charge that the defect held. A relaxation stops, often at its first step in the second functional, once it is predicted to gain under 4 meV more in the first or 8 meV in the second, and that gain is counted. One that runs out of steps may have up to 50 meV left. The size correction (after Kumagai and Oba) uses a static permittivity of 10 to 25 by axis.", "VASP then ran HSE06 on five of the defect's structures and on the perfect cell, with the atoms held. Those are the states that were stable in r²SCAN or might become so, and the hybrid hasn't tested any other charge. The valence-band top is the perfect cell's highest level, moved by HSE06's own step from its k-point to the true top, and the gap of 2.2 eV is HSE06's by our DFT code. These values leave out spin–orbit coupling, which narrows the ground state's gap by 0.02 eV. The step from the perfect cell's highest filled level to the valence-band top is 0.41 eV, by two HSE06 runs in our DFT code on r²SCAN's structures: the perfect supercell at its one k-point, and the crystal's own cell on a k-mesh. Having only one k-point shifts that level, usually downwards through the exact exchange, and counting the step from it cancels that error.", "As the Fermi level rises through the gap, the defect's charge goes from 0 to −2. (0/−2) lies 1.87 eV above the valence-band top and 0.32 eV below the conduction-band bottom. It takes more than one electron at once (negative U), and there the charge −1 lies 0.29 eV higher. No positive state was found to be stable in the gap (though the crossing (+1/0) lies only 0.50 eV inside the valence band).", "At a charge of 0, it has 4 S at 2.41 to 2.68 Å, where Sn had 4 S at 2.62 to 2.79 Å. At a charge of −2, it has 4 S at 2.29 to 2.85 Å, where Sn had 4 S at 2.62 to 2.79 Å, and lies 0.9 Å off the site, and one S atom has moved 1.1 Å towards the defect's site.", "At a charge of 0 and −2 at least one starting structure didn't settle, or rearranged the whole cell, and is left out. Its structures include those of a second search, for the crystal's doping limits, which chooses its own starting structures and charges. That search found the best at charges of +2 and +1. Each of those new best structures, as PBEsol had it, was also relaxed at the charges beside its own, which gave no clearly lower state in which the defect holds its charge. Such a structure was kept in place of the first search's only if r²SCAN put it over 0.05 eV lower, both with and without the size correction and the band edges' moves."]}, "run_times": {"this_property": ["Our DFT code, r²SCAN single point (16 atoms, 24 k-points): 12 s on 4 vCPUs (AMD EPYC).", "Our DFT code, HSE06 single point with band energies (16 atoms, 24 k-points, bands at 9 k-points): 3.4 min on 16 vCPUs (AMD EPYC).", "Our DFT code, r²SCAN single point with band energies (16 atoms, 64 k-points, bands at 4 k-points): 21 s on 4 vCPUs (Intel Xeon).", "Our DFT code, r²SCAN DFPT Γ-point phonons, permittivity and Born charges with their ground state (16 atoms, 36 k-points, 567-point k-mesh for the density and further k-points of its own for the field's response): 5.6 min on 16 vCPUs (AMD EPYC).", "pydefect, finite-size charge corrections, 27 runs: 2 to 3 s each on 4 vCPUs, summing to 62 s.", "Our DFT code, HSE06 single point of the perfect supercell for the step to the valence-band top (64 atoms, 1 k-point): 39 s on 16 vCPUs (Intel Xeon).", "Our DFT code, HSE06 single point with band edges for the step to the valence-band top (16 atoms, 48 k-points): 47 s on 16 vCPUs (Intel Xeon).", "A calculation may also rest on runs that weren't added for it.", "Its runs, timed or not, include those on the perfect crystal, and the semilocal search for the defect's structures."]}}